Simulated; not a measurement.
{"formula": "CrTa2O5N", "space_group": "Cm", "property": "magnetic ordering temperature, exchange couplings and magnons", "method": {"name": "r²SCAN+U (U = 1 eV on Cr) fit to collinear orders' energies, with a classical Monte Carlo", "program": "The DFT code and UppASD 6.0.2", "known_error": "On oxides and fluorides with a U it was mostly too low, and came within a quarter of the measured ordering temperature for 7 of 9 in our first test but only 1 of 11 in a second, where it gave 0.1 to 2 times the measured one, and it was far too high for a ferromagnetic iodide."}, "notes": ["These values belong to the calculated collinear order, which may well not be the real one, and another order would have others.", "The couplings are from the energies of collinear orders, with the relaxed crystal held. 22 runs were made, in cells of up to 36 atoms. The k-meshes have 24 to 48 points.", "The model leaves out anisotropy, which can hold a collinear order against a small gain.", "The Curie–Weiss temperature is much rougher than an ordering temperature, and can have the wrong sign where couplings compete.", "A coupling's neighbours are the number of such pairs that an atom of its first site has, on average.", "With the same couplings, quantum spins S would have mean-field and Curie–Weiss temperatures (S + 1)/S times as large as these classical ones.", "With a U the couplings and magnons may still be too strong. Classical spins order too low, which can hide that in the temperature.", "An element's sites are numbered as they come in the structure.", "The values leave out spin–orbit coupling.", "The remaining notes are on the crystal's structure and ground state.", "In our tests on oxides, the gap in r²SCAN with a U missed measured ones by 0.5 eV on average, and was about as often too wide as too narrow.", "r²SCAN+U can choose the wrong magnetic order, or give one to a crystal that really has none."], "caution": "Some of these results are doubtful; see the notes after them.", "values": {"neel_temperature_K": null, "mean_field_temperature_K": null, "curie_weiss_temperature_K": -17, "model_keeps_the_order": false, "magnon_bandwidth_meV": null, "mean_spins_with_what_they_induce_μB": {"Cr1": 3.0, "Cr2": 3.0}, "chief_couplings": [{"pair": "Cr1–Cr1", "distance_Å": 4.7, "neighbours": 4, "spins": "half opposed", "J_meV": 0.27}, {"pair": "Cr1–Cr1", "distance_Å": 6.65, "neighbours": 2, "spins": "opposed", "J_meV": -1.21}, {"pair": "Cr2–Cr2", "distance_Å": 4.7, "neighbours": 4, "spins": "half opposed", "J_meV": 0.16}, {"pair": "Cr2–Cr2", "distance_Å": 6.65, "neighbours": 2, "spins": "opposed", "J_meV": -1.47}, {"pair": "Cr1–Cr2", "distance_Å": 5.62, "neighbours": 1, "spins": "opposed", "J_meV": -0.44}, {"pair": "Cr1–Cr2", "distance_Å": 5.66, "neighbours": 1, "spins": "opposed", "J_meV": -0.5}, {"pair": "Cr1–Cr2", "distance_Å": 5.66, "neighbours": 1, "spins": "parallel", "J_meV": -0.37}, {"pair": "Cr1–Cr2", "distance_Å": 5.66, "neighbours": 1, "spins": "parallel", "J_meV": -0.35}, {"pair": "Cr1–Cr2", "distance_Å": 5.66, "neighbours": 2, "spins": "half opposed", "J_meV": -0.28}, {"pair": "Cr1–Cr2", "distance_Å": 5.66, "neighbours": 2, "spins": "half opposed", "J_meV": -0.19}]}, "structure": {"cell": {"a": 6.648, "b": 6.651, "c": 9.15, "beta": 90.41}, "sites": [["Cr", "2a", 0, 0, 0], ["Cr", "2a", 0.498, 0, 0.4989], ["Ta", "2a", 0.0062, 0, 0.3319], ["Ta", "2a", 0.5109, 0, 0.1547], ["Ta", "2a", 0.5158, 0, 0.8247], ["Ta", "2a", 0.9901, 0, 0.6692], ["O", "2a", 0.2983, 0, 0.3325], ["O", "2a", 0.3026, 0, 0.6658], ["O", "2a", 0.3028, 0, 0.0028], ["O", "2a", 0.6952, 0, 0.3315], ["O", "4b", 0.0006, 0.1944, 0.4976], ["O", "4b", 0.0043, 0.195, 0.8317], ["O", "4b", 0.4984, 0.3045, 0.17], ["N", "2a", 0.699, 0, 0.0002], ["N", "2a", 0.6985, 0, 0.663]], "relaxed_in": "r²SCAN+U (U = 1 eV on Cr)", "starting_structure": "a calculated one from the Alexandria database"}, "ground_state": {"method": "r²SCAN+U", "program": "dft", "energy_above_hull_meV_per_atom": 50, "magnetic_order": "antiferromagnetic"}, "notes_on_the_results": {"notes": ["They are fitted to E = −Σ J e·e over pairs of unit vectors, so a positive J favours parallel spins. There are 12 couplings, out to 9.2 Å, which take in those of longer bonds. Of the couplings, 2 are too small to tell from none, and taken as none. The fit has no separate term for 10 bonds within that reach, the shortest at 6.65 Å, so their couplings are either missing or taken in by others. The fit misses the energies by 0.01 meV per spin, where those energies span 3.7 meV per spin.", "All of one atom's couplings add up to: Cr1 +2.65, Cr2 +3.16 meV. In such a sum each counts as positive where it favours this order. In the model, parallel spins lie 3.7 meV per spin above this order, with the structure held.", "Cooled in UppASD, the model ends in a spiral or canted state, 0.52 meV per spin below this order. That gain is 26.4% of the cooled state's energy. In that state the Cr1–Cr1 pairs at 4.70 Å that are opposed in this order have a mean cosine of +0.22, and the Cr1–Cr2 pairs at 5.66 Å that are parallel in this order have a mean cosine of −0.53.", "In a classical Monte Carlo (UppASD) the cooled state orders at 8.9 K, against 15 K in mean field. Since that state isn't the collinear order that was calculated, neither of its temperatures is given as a value.", "The remaining notes are on the crystal's structure and ground state.", "Another structure of this formula, one from the Materials Project in space group Pmn2_1, lies 9 meV per atom below the crystal.", "In rougher runs, whose k-points may differ, another magnetic order lies only 1.1 meV per Cr above the one that is given, and has a gap in r²SCAN+U that is about 0.3 eV narrower."]}, "run_times": {"this_property": ["r²SCAN+U single point, 20 runs (36 atoms, spin-polarised): from 19 s to 43 s (both of those: 24 k-points) on 16 vCPUs (Intel Xeon), summing to 10 min.", "r²SCAN+U single point, 2 runs (18 atoms, 48 k-points, spin-polarised): 32 to 33 s each on 4 vCPUs (Intel Xeon).", "UppASD, classical Heisenberg Monte Carlo temperature scan with the model's ground state (4 spins and 28 couplings per cell, supercells of some thousands of spins): 33 s on 16 vCPUs (Intel Xeon).", "Together these used 3.0 vCPU-hours."]}}